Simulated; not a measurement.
{"formula": "WFe22B6", "space_group": "F-43m", "property": "Bader charges", "method": {"name": "r²SCAN, with Bader's analysis of the density", "program": "our DFT code", "known_error": "In our tests on over 100 crystals, our DFT code's and VASP's mean charges of an element differed by 0.01 e in the median, and by about 0.3 e at most, in perchlorates, where our DFT code's match a calculation with all the electrons."}, "notes": ["Sites are numbered by element in the order of the structure's list, and are given only where an element's atoms differ by 0.05 e or more.", "A Bader charge is not an oxidation state: in a salt it's usually smaller, and in an alloy it also counts how the atoms share the space.", "Our own script averages the atoms' charges, and gives any maximum of the density on a bond between two like atoms of a non-metal or metalloid to those atoms.", "Electrons between the atoms, as in an electride, count as an atom's unless the density has a maximum there.", "The values leave out spin–orbit coupling.", "The remaining notes are on the crystal's structure and ground state.", "r²SCAN puts the magnetic metals Cr, Fe and Co too low in energy beside many of their compounds, so one that has been made can seem unstable, most of all where that element is among its competing phases.", "r²SCAN can give a metal moments that are too large, or that the real one lacks, and can choose the wrong order."], "structure": {"cell": {"a": 10.663}, "sites": [["W", "4a", 0, 0, 0], ["Fe", "4b", 0.5, 0.5, 0.5], ["Fe", "4c", 0.25, 0.25, 0.25], ["Fe", "16e", 0.6343, 0.6343, 0.6343], ["Fe", "16e", 0.8686, 0.8686, 0.8686], ["Fe", "48h", 0.078, 0.078, 0.2506], ["B", "24g", 0.5254, 0.25, 0.25]], "relaxed_in": "r²SCAN", "starting_structure": "a calculated one from the Materials Project"}, "values": {"mean_charges_e": {"W": 0.49, "Fe": 0.22, "B": -0.89}, "charges_of_unlike_sites_e": {"Fe1": 0.32, "Fe2": 0.33, "Fe3": 0.27, "Fe4": 0.15, "Fe5": 0.21}, "mean_basin_volumes_Å3": {"W": 15.4, "Fe": 10.7, "B": 8.7}}, "ground_state": {"method": "r²SCAN", "program": "our DFT code", "energy_above_hull_meV_per_atom": 43, "magnetic_order": "ferrimagnetic"}, "run_times": {"this_property": ["Our DFT code, r²SCAN single point with Bader charges (29 atoms, 7×7×7 k-mesh, spin-polarised): 1.9 min on 16 vCPUs (Intel Xeon)."]}}